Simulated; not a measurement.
{"formula": "SrSnTe3", "space_group": "Pnma", "property": "band gap", "method": {"name": "HSE06, without phonons or spin–orbit coupling, but for the values that name the coupling", "program": "dft", "known_error": "In our tests HSE06 closed several narrow gaps, of up to 0.3 eV, and an optical one of 0.75 eV. A zero can also be false where the real crystal has a lower symmetry."}, "notes": ["The calculation keeps the crystal's symmetry, so it could miss a gap that needs orbitals or charges to order, or atoms to pair."], "structure": {"cell": {"a": 8.965, "b": 4.43, "c": 16.251}, "sites": [["Sr", "4c", 0.0951, 0.25, 0.1797], ["Sn", "4c", 0.3278, 0.25, 0.9335], ["Te", "4c", 0.1791, 0.25, 0.7772], ["Te", "4c", 0.3697, 0.25, 0.5015], ["Te", "4c", 0.4747, 0.25, 0.1142]], "relaxed_in": "r²SCAN+rVV10", "starting_structure": "a guess, made by putting other elements into another crystal's structure, and relaxing or resizing it with learned potentials"}, "values": {"band_gap_eV": 0.0, "band_gap_with_spin_orbit_eV": 0.0}, "ground_state": {"method": "r²SCAN+rVV10", "program": "dft", "energy_above_hull_meV_per_atom": 38, "band_gap_eV": 0.0, "band_gap_with_spin_orbit_eV": 0.0, "magnetic_order": "none"}, "notes_on_the_results": {"notes": ["The valence and conduction bands overlap, by at least 0.51 eV.", "When HSE06 is made self-consistent with spin–orbit coupling, any gap is still under 0.05 eV."]}, "run_times": {"this_property": ["HSE06 single point with band energies (20 atoms, 30 k-points, bands at 10 k-points): 49 s on 32 vCPUs (AMD EPYC).", "HSE06+SOC single point with band energies (20 atoms, 30 k-points, bands at 3 k-points): 13 min on 16 vCPUs (Intel Xeon).", "Together these used 3.9 vCPU-hours."]}}